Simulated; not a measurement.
{"formula": "GeSiSe3", "space_group": "C2/m", "property": "point defect", "of": {"defect": "interstitial H"}, "method": {"name": "DD-RSH-CAM supercell at one k-point, with the atoms held where r²SCAN+rVV10 left them after a search in PBEsol, and corrected for its size", "program": "VASP 6.6.1, with our DFT code for the band gap and the permittivities, and pydefect 0.10.1 for the correction", "known_error": "Hydrogen's levels were 0.13 eV from measured ones on average in eight semiconductors."}, "notes": ["Charges from +1 to −1 were calculated, in a supercell of 50 atoms whose images lie 10.9 Å apart. There, at one mean-value k-point, away from Γ, VASP relaxed eleven defect structures with PBEsol, and then, with r²SCAN+rVV10, the best at each charge that the defect held. A relaxation stops, often at its first step in the second functional, once it is predicted to gain under 4 meV more in the first or 8 meV in the second, and that gain is counted. One that runs out of steps may have up to 50 meV left. The size correction (after Kumagai and Oba) uses a static permittivity of 7.3 to 11.8 by axis.", "Only its likeliest places were calculated, so a lower one may have been missed. Only the nearest neighbours are listed, so longer bonds may be left out."], "caution": "The crystal's structure or ground state is in some doubt; see the notes after the results.", "values": {"host_band_gap_eV": 1.77, "stable_charges": [1, -1], "transition_levels": [{"charges": "+1/-1", "above_valence_band_eV": 1.13, "below_conduction_band_eV": 0.65}]}, "structure": {"cell": {"a": 11.943, "b": 3.627, "c": 11.646, "beta": 91.08}, "sites": [["Ge", "4i", 0.101, 0, 0.1245], ["Si", "4i", 0.3911, 0, 0.296], ["Se", "4i", 0.1478, 0, 0.5868], ["Se", "4i", 0.312, 0, 0.1205], ["Se", "4i", 0.4155, 0, 0.7193]], "relaxed_in": "r²SCAN+rVV10", "starting_structure": "a calculated one from the Alexandria database"}, "ground_state": {"method": "r²SCAN+rVV10", "program": "our DFT code", "energy_above_hull_meV_per_atom": 63, "magnetic_order": "none"}, "notes_on_the_results": {"notes": ["VASP then ran DD-RSH-CAM on three of the defect's structures and on the perfect cell, with the atoms held. Those are the states that were stable in r²SCAN or might become so, and the hybrid hasn't tested any other charge. The valence-band top is the perfect cell's highest level, moved by r²SCAN's step from its k-point to the true top, and the gap of 1.8 eV is DD-RSH-CAM's by our DFT code. DD-RSH-CAM's share of exact exchange falls from 100% at short range to 14% at long range, which is the inverse of the crystal's electronic permittivity, and is half way between at 0.4 Å.", "As the Fermi level rises through the gap, the defect's charge goes from +1 to −1. (+1/−1) lies 1.13 eV above the valence-band top and 0.65 eV below the conduction-band bottom. It takes more than one electron at once (negative U), and there the charge 0 lies 0.25 eV higher.", "Counting from the valence-band top, the study from r²SCAN+rVV10's energies, in HSE06's gap of 1.5 eV, has (+1/−1) at 0.88 eV. That puts (+1/−1) 0.67 eV below HSE06's conduction-band bottom.", "At a charge of +1, it has 2 Se at 1.66 to 1.91 Å. At a charge of −1, it has 1 Si at 1.60 Å and 1 Ge at 1.91 Å.", "The remaining notes are on the crystal's structure and ground state.", "At its size, the gap in r²SCAN+rVV10 is typically 20 to 40% too narrow, by our tests, and can be under half the real one."]}, "run_times": {"this_property": ["Our DFT code, r²SCAN DFPT permittivity and Born charges with their ground state (10 atoms, 96 k-points, 324-point k-mesh for the density and further k-points of its own for the field's response): 94 s on 16 vCPUs (AMD EPYC).", "Our DFT code, RPA@r²SCAN dielectric matrix at one q-point with its ground state (10 atoms, 3 k-points, 1,052 empty bands, 150 eV screening cutoff): 28 s on 16 vCPUs (Intel Xeon).", "Our DFT code, DD-RSH-CAM single point (10 atoms, 96 k-points): 39 min on 16 vCPUs (Intel Xeon).", "Our DFT code, DD-RSH-CAM's screened stand-in single point with band energies (10 atoms, 96 k-points, bands at 3 k-points): 60 min on 16 vCPUs (Intel Xeon).", "Our DFT code, r²SCAN single point, 2 runs (10 atoms): 9 s (48 k-points) and 18 s (160 k-points) on 4 vCPUs (Intel Xeon 6975P-C).", "Our DFT code, r²SCAN single point with band energies, 3 runs (10 atoms, 48 k-points): from 9 s (bands at 10 k-points) to 17 s (bands at 31 k-points) on 4 vCPUs (Intel Xeon), summing to 42 s.", "Our DFT code, HSE06 single point with band energies (10 atoms, 96 k-points, bands at 2 k-points): 35 min on 16 vCPUs (AMD EPYC).", "Our DFT code, r²SCAN single point with band energies (10 atoms, 96 k-points, bands at 4 k-points): 15 s on 4 vCPUs (AMD EPYC).", "Our DFT code, r²SCAN DFPT Γ-point phonons, permittivity and Born charges with their ground state (10 atoms, 96 k-points, 324-point k-mesh for the density and further k-points of its own for the field's response): 1.9 min on 16 vCPUs (AMD EPYC).", "pydefect, finite-size charge corrections, 13 runs: 2 to 4 s each on 4 vCPUs (AMD EPYC), summing to 39 s.", "Its runs, timed or not, include those on the perfect crystal, and the semilocal search for the defect's structures."]}}